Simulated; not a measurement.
{"formula": "HoCuSb2", "space_group": "P4/nmm", "property": "Mössbauer parameters", "of": {"nucleus": "121Sb"}, "method": {"name": "r²SCAN", "program": "our DFT code", "known_error": "In our tests its isomer shifts missed 16 measured ones by 0.5 mm/s on average, and its quadrupole couplings missed 83 measured ones of various elements, three of them Sb's, by 10% in the median."}, "notes": ["The parameters are for atoms at rest. Velocities are for the γ ray of 37.13 keV. The coupling is eQVzz, for the ground level's tabulated quadrupole moment Q of −543 mb (Stone, IAEA, INDC(NDS)-0833, 2021). A site's number counts its element's sites in the structure's order.", "The isomer shift is against InSb, from the density at the nucleus by a straight line that is fitted to the measured shifts of 16 sites. In our tests that line put InSb itself at +0.47 mm/s, and not at zero. How well it ranks similar crystals hasn't been tested. Any hyperfine field from the 4f moments of Ho is left out.", "Spin–orbit coupling is left out, which can move the gradients at and beside Sb. In our tests it moved some heavy elements' by next to nothing, and Bi's in Bi₂Se₃ by over half.", "The remaining notes are on the crystal's structure and ground state.", "Ho is calculated as trivalent, with its 4f electrons held in the core, so their moment and levels are left out. Its PAW file is pslibrary's, regenerated with an added f projector that was set by agreement with VASP.", "The ground state's values with spin–orbit coupling are our DFT code's without it, plus the changes that VASP finds in r²SCAN, since our DFT code can't add it with our PAW files that hold 4f electrons in the core."], "structure": {"origin_choice": 2, "cell": {"a": 4.243, "c": 9.991}, "sites": [["Ho", "2c", 0.25, 0.25, 0.2518], ["Cu", "2a", 0.75, 0.25, 0], ["Sb", "2b", 0.75, 0.25, 0.5], ["Sb", "2c", 0.25, 0.25, 0.8404]], "relaxed_in": "r²SCAN", "starting_structure": "a calculated one from the Materials Project"}, "values": {"sites": {"Sb1": {"isomer_shift_mm_per_s": -1.11, "quadrupole_coupling_mm_per_s": 14.68, "Vzz_1e21_V_per_m2": -33.5, "asymmetry": 0, "Vzz_axis": "along c"}, "Sb2": {"isomer_shift_mm_per_s": 1.51, "quadrupole_coupling_mm_per_s": -2.25, "Vzz_1e21_V_per_m2": 5.14, "asymmetry": 0, "Vzz_axis": "along c"}}, "mean_isomer_shift_mm_per_s": 0.2}, "ground_state": {"method": "r²SCAN", "program": "our DFT code", "energy_above_hull_meV_per_atom": 3, "magnetic_order_without_4f_moments": "none"}, "notes_on_the_results": {"notes": ["By Löwdin's projections, Sb1's valence shell holds 1.65 s and 3.40 p electrons, of which the p orbital along the axis of Vzz holds 1.38 electrons, and the two across it 1.01 each on average; Sb2's valence shell holds 1.56 s and 3.98 p electrons, of which the p orbital along the axis of Vzz holds 1.32 electrons, and the two across it 1.33 each on average. These counts move charge from anions to cations, so they compare only between sites with like neighbours, and to about 0.03 electron. In our tests such counts followed large changes of a gradient, but not always those of about 10%. In a few test crystals an s electron was worth about −19 mm/s of shift, and a p electron +1."]}, "run_times": {"this_property": ["Our DFT code, r²SCAN single point with electric field gradients (8 atoms, 2,250 k-points): 21 s on 16 vCPUs (AMD EPYC).", "Our DFT code, r²SCAN single point with electric field gradients (8 atoms, 1,024 k-points): 25 s on 4 vCPUs (AMD EPYC).", "Our DFT code, r²SCAN single point (8 atoms, 486 k-points): 25 s on 4 vCPUs (AMD EPYC).", "Together these used 8.9 vCPU-minutes."]}}